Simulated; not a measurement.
{"formula": "BaSr2CaRh", "space_group": "P4/mmm", "property": "magnetic ground state among collinear orders", "method": {"name": "r²SCAN", "program": "dft", "known_error": "On metals with no moment on V to Ni or in an f shell in our tests, it told rightly whether a magnet has a net moment or is an antiferromagnet in 4 of 7, gave moments to 7 of 18 that have no magnetic order, and made weak magnets' moments several times too large. Its competing phases and elements may have used any of our builds. Put on one zero, their energies agreed within 0.13 meV per atom in nine of ten, but about one magnetic run in fifty ended in another state."}, "notes": ["The moments are spins alone, and a site's is that within a sphere whose radius is about 0.4 of its atom's shortest bond.", "r²SCAN can give a metal moments that are too large, or that the real one lacks, and can choose the wrong order."], "caution": "Some of these results are doubtful; see the notes after them.", "values": {"magnetic_order": "ferromagnetic", "kind_of_order_is_decided_in_this_method": false, "net_moment_μB_per_formula_unit": 1.15, "magnetisation_T": 0.064, "site_moments_μB": {"Ba": 0.23, "Rh": 0.17}, "spin_polarisation_at_fermi_level_percent": -29, "list_of_orders": [{"order": "spins opposed in half of the Rh–Rh pairs at 5.76 Å (0.2 μB on only half of the Ba and 0.1 μB on Rh)", "energy_meV_per_magnetic_atom": -2.0}, {"order": "parallel spins", "energy_meV_per_magnetic_atom": 0}, {"order": "no moments", "energy_meV_per_magnetic_atom": 27}]}, "structure": {"cell": {"a": 6.008, "c": 5.765}, "sites": [["Ba", "1a", 0, 0, 0], ["Sr", "2e", 0, 0.5, 0.5], ["Ca", "1c", 0.5, 0.5, 0], ["Rh", "1d", 0.5, 0.5, 0.5]], "relaxed_in": "r²SCAN", "starting_structure": "a calculated one from the Alexandria database"}, "ground_state": {"method": "r²SCAN", "program": "dft", "energy_above_hull_meV_per_atom": 61}, "notes_on_the_results": {"notes": ["By their coarse meshes of k-points, the list's energies can be several meV off.", "The polarisation is averaged over about 0.1 eV, and is negative since it favours the minority spin.", "The magnetic order is undecided, since the lowest states are too close to rank with confidence. One of them has opposed spins and no net moment, and the values are for another.", "This is the lowest state found from eight collinear starts. The list's distances and energies, per Rh, are from rougher runs with fewer k-points, on the structure relaxed from parallel spins. With the two compared states relaxed and with the full k-points, the best other state lies 0.4 meV per Rh higher. Most of the moment lies outside the spheres of the atoms that count as magnetic, so these energies aren't couplings between those atoms' spins."]}}